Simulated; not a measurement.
{"formula": "BaZn2Ti2O7", "space_group": "Imm2", "property": "electronic permittivity and Born charges", "method": {"name": "HSE06 perturbation theory, with the ions held, on the structure from r²SCAN", "program": "dft", "known_error": "In our tests of HSE06 on 19 crystals without moments, the electronic permittivity was typically 2% from the measured one, and at worst 35% too low."}, "notes": ["The indices and the reflectance, at normal incidence, hold well below the gap and above the vibrations, and the polarisability is by Clausius and Mossotti's relation. A single permittivity is a mean over directions, and the single index and the reflectance follow from the mean electronic permittivity. The principal indices are listed lowest first, and the birefringence is their spread.", "Tensors have x along a and y in the plane of a and b, and a Born tensor is that of the atom at its site's listed position, with a row for each direction of the field. An element's sites are numbered in the structure's order.", "The structure's stability wasn't tested in HSE06.", "The remaining notes are on the crystal's structure and ground state.", "The gap in r²SCAN is typically 20 to 30% too narrow, by our tests."], "caution": "Some of these results are doubtful; see the notes after them.", "values": {"electronic_permittivity": 4.22, "refractive_index": 2.06, "principal_refractive_indices": [1.98, 2.046, 2.138], "birefringence": 0.158, "reflectance_below_the_gap": 0.119, "electronic_polarisability_Å3_per_formula_unit": 18.7, "electronic_permittivity_tensor": [[4.57, 0, 0], [0, 4.19, 0], [0, 0, 3.92]], "born_charges_e": [{"site": "Ba", "mean": 2.72, "tensor": [[2.6, 0, 0], [0, 2.55, 0], [0, 0, 3.02]]}, {"site": "Zn", "mean": 2.31, "tensor": [[2.28, 0, 0], [0, 2.45, 0.22], [0, -0.33, 2.21]]}, {"site": "Ti", "mean": 5.04, "tensor": [[6.36, 0, 0], [0, 5.03, -0.35], [0, 0.18, 3.71]]}, {"site": "O1", "mean": -2.75, "tensor": [[-1.88, 0, 0], [0, -4.64, 0], [0, 0, -1.73]]}, {"site": "O2", "mean": -2.85, "tensor": [[-5.31, 0, 0], [0, -1.88, -0.17], [0, -0.08, -1.36]]}, {"site": "O3", "mean": -2.33, "tensor": [[-2.31, 0, 0], [0, -2.66, -0.51], [0, -0.54, -2.01]]}, {"site": "O4", "mean": -2.16, "tensor": [[-1.39, 0, 0], [0, -1.89, 0.25], [0, 0.04, -3.2]]}]}, "structure": {"cell": {"a": 3.765, "b": 16.279, "c": 4.946}, "sites": [["Ba", "2a", 0, 0, 0], ["Zn", "4d", 0, 0.2658, 0.4761], ["Ti", "4d", 0, 0.3856, 0.9916], ["O", "2b", 0, 0.5, 0.8976], ["O", "4d", 0, 0.1189, 0.4083], ["O", "4d", 0, 0.2683, 0.8793], ["O", "4d", 0, 0.3842, 0.352]], "relaxed_in": "r²SCAN", "starting_structure": "a calculated one from the Alexandria database"}, "ground_state": {"method": "r²SCAN", "program": "dft", "energy_above_hull_meV_per_atom": 59, "magnetic_order": "none"}, "notes_on_the_results": {"notes": ["Those differ slightly, which adds to the error of any difference between the runs, and can by itself fail a check.", "The field's first k-mesh was too coarse, so HSE06's response is from a finer one."]}, "run_times": {"this_property": ["HSE06 single point (12 atoms, 15 k-points): 5 s on 16 vCPUs (AMD EPYC).", "HSE06 DFPT permittivity and Born charges with their ground state (12 atoms, 15 k-points): 2.8 min on 16 vCPUs (AMD EPYC).", "HSE06 DFPT permittivity and Born charges with their ground state (12 atoms, 72 k-points, further k-points of its own for the field's response): 87 s on 16 vCPUs (Intel Xeon).", "Together these used 69 vCPU-minutes."]}}